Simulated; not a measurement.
{"formula": "Na6Pb3P4S16", "space_group": "R3m", "property": "Pockels effect", "method": {"name": "r²SCAN perturbation theory for χ⁽²⁾, the Raman tensors, the Born charges and the vibrations at Γ, in a clamped cell at 0 K and at low optical frequency", "program": "The DFT code, with our own scripts for combining those by Veithen, Gonze and Ghosez's formula", "known_error": "In our tests on ten bulk crystals with gaps over 1.5 eV in r²SCAN, a main entry was typically 16% from the measured one and 0.6 to 1.3 times it, but three or four times off against films of AlN and GaN, and other entries were rougher."}, "notes": ["r is in Voigt's notation, with x along a and z along c. Symmetry gives the entries that aren't listed, and all change sign in the inverted crystal.", "Each largest value is over all polarisations of the light and directions of the field. The field's sense, which isn't given, is the one that makes r positive, and its parts' signs follow that.", "A field E changes the refractive index n by −n³rE/2.", "Where a cation has a lone pair, as Pb, Bi and Sn can, r²SCAN can greatly overstate the polar distortion, as it did in PbTiO₃ and Sn₂P₂S₆.", "The values leave out spin–orbit coupling.", "The remaining notes are on the crystal's structure and ground state.", "The gap in r²SCAN is typically 20 to 30% too narrow, by our tests.", "With spin–orbit coupling a gap in r²SCAN is usually too narrow, so it needn't be nearer the real one than the gap without."], "structure": {"cell": {"a": 19.495, "c": 6.202}, "sites": [["Na", "18c", 0.0207, 0.2365, 0], ["Pb", "9b", 0.2448, 0.7552, 0.1314], ["P", "3a", 0, 0, 0.7834], ["P", "9b", 0.1581, 0.8419, 0.4397], ["S", "3a", 0, 0, 0.4536], ["S", "9b", 0.0991, 0.9009, 0.3648], ["S", "9b", 0.169, 0.831, 0.7642], ["S", "9b", 0.2755, 0.7245, 0.5563], ["S", "18c", 0.0973, 0.3661, 0.3007]], "relaxed_in": "r²SCAN", "starting_structure": "a measured one from the Crystallography Open Database"}, "values": {"largest_r_pm_per_V": 9.18, "largest_n3r_pm_per_V": 102, "largest_n3r_over_the_permittivity_along_the_field_pm_per_V": 9.39, "of_the_largest_r": {"light_polarised": "along c", "field": "along c", "electrons_part_pm_per_V": 2.2, "ions_part_pm_per_V": 6.98, "clamped_permittivity_along_the_field": 10.2, "vibrations_that_give_most": [{"frequency_cm-1": 104, "part_pm_per_V": 3.47, "kinetic_energy": "55% on S, 21% on Pb and 15% on P"}, {"frequency_cm-1": 88, "part_pm_per_V": 1.72, "kinetic_energy": "55% on S and 41% on Na"}]}, "of_the_largest_n3r": {"light_polarised": "at θ = 61° from z and φ = −30° from x", "field": "at θ = 53° from z and φ = −30° from x", "refractive_index": 2.268, "r_pm_per_V": 8.71, "electrons_part_pm_per_V": 2.82, "ions_part_pm_per_V": 5.89, "vibrations_that_give_most": [{"frequency_cm-1": 104, "part_pm_per_V": 1.71, "kinetic_energy": "55% on S, 21% on Pb and 15% on P"}, {"frequency_cm-1": 48, "part_pm_per_V": 1.01, "kinetic_energy": "79% on Pb and 10% on S"}]}, "r_pm_per_V": {"r33": 9.18, "r22": 5.88, "r13": 4.04, "r51": 2.89}, "electrons_parts_pm_per_V": {"r33": 2.2, "r22": 2.43, "r13": 0.85, "r51": 0.94}, "ions_parts_pm_per_V": {"r33": 6.98, "r22": 3.46, "r13": 3.19, "r51": 1.95}, "refractive_indices_for_light_polarised": {"across c": 2.295, "along c": 2.186}}, "ground_state": {"method": "r²SCAN", "program": "dft", "energy_above_hull_meV_per_atom": 0, "magnetic_order": "none"}, "notes_on_the_results": {"notes": ["The electrons' response keeps r²SCAN's own gap, which is about 2.7 eV on its k-mesh, though a mesh can miss the band edges. The cell is clamped, as above its acoustic resonances, so the part that a piezoelectric strain adds is left out.", "The ratio of n³r to the clamped permittivity along the field is largest for about the same light and field as r."]}, "run_times": {"this_property": ["r²SCAN DFPT Raman tensors and χ⁽²⁾ with their ground state (29 atoms, 16 k-points, 54-point k-mesh for the density and further k-points of its own for the field's response): 3.0 min on 16 vCPUs (AMD EPYC).", "r²SCAN DFPT Γ-point phonons, permittivity and Born charges with their ground state (29 atoms, 28 k-points, further k-points of its own for the field's response): 16 min on 4 vCPUs (Intel Xeon Platinum 8488C).", "Together these used 1.8 vCPU-hours."]}}